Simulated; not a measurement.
{"formula": "ThBeSn", "space_group": "P6_3/mmc", "property": "Bader charges", "method": {"name": "r²SCAN, with Bader's analysis of the density", "program": "our DFT code", "known_error": "In our tests on over 100 crystals, our DFT code's and VASP's mean charges of an element differed by 0.01 e in the median, and by about 0.3 e at most, in perchlorates, where our DFT code's match a calculation with all the electrons."}, "notes": ["A Bader charge is not an oxidation state: in a salt it's usually smaller, and in an alloy it also counts how the atoms share the space.", "Our own script averages the atoms' charges, and gives any maximum of the density on a bond between two like atoms of a non-metal or metalloid to those atoms.", "Electrons between the atoms, as in an electride, count as an atom's unless the density has a maximum there.", "The values leave out spin–orbit coupling."], "values": {"mean_charges_e": {"Th": 1.51, "Be": 0.9, "Sn": -2.41}, "mean_basin_volumes_Å3": {"Th": 25.8, "Be": 6.9, "Sn": 35.1}}, "structure": {"cell": {"a": 4.21, "c": 8.825}, "sites": [["Th", "2a", 0, 0, 0], ["Be", "2c", "1/3", "2/3", 0.25], ["Sn", "2d", "1/3", "2/3", 0.75]], "relaxed_in": "r²SCAN", "starting_structure": "a calculated one from the Alexandria database"}, "ground_state": {"method": "r²SCAN", "program": "our DFT code", "energy_above_hull_meV_per_atom": 0, "magnetic_order": "none"}, "run_times": {"this_property": ["Our DFT code, r²SCAN single point with Bader charges (6 atoms, 864 k-points): 9 s on 4 vCPUs (AMD EPYC)."]}}